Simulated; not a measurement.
{"formula": "YAg4In", "space_group": "F-43m", "property": "relaxed structure and formation energy", "method": {"name": "r²SCAN", "program": "dft", "known_error": "On alloys and other crystals with few anions or none in our tests, it missed measured formation enthalpies by 0.05 eV per atom and volumes by 1.5% on average. Its competing phases and elements may have used any of our builds. Put on one zero, their energies agreed within 0.13 meV per atom in nine of ten, but about one magnetic run in fifty ended in another state."}, "notes": ["A learned potential took the relaxation's first steps, and DFT finished it. No distortion of lower symmetry was looked for, except any that an order of spins or orbitals brings, so the crystal may be unstable against one.", "The hull is built from a list of measured and predicted phases of these elements, in the same method. Most of those were relaxed by a learned potential and then loosely by DFT, which in a few left the potential's cell as it was.", "In our tests the cohesive energies of 22 transition metals missed by 0.4 eV per atom on average, and a compound carries its elements' errors in proportion.", "The states at the Fermi level are averaged over about 0.1 eV.", "The formation energy is relative to hcp Y (ferromagnetic in r²SCAN, unlike the real metal; the moments lower that metal by about 40 meV per Y atom), fcc Ag and tetragonal In.", "Our list of phases has no other structure of this formula, so none was compared."], "structure": {"cell": {"a": 7.831}, "sites": [["Y", "4a", 0, 0, 0], ["Ag", "16e", 0.625, 0.625, 0.625], ["In", "4c", 0.25, 0.25, 0.25]], "relaxed_in": "r²SCAN", "before_relaxation": {"source": "a calculated one from the Alexandria database", "space_group": "F-43m", "cell": {"a": 7.914}, "sites": [["Y", "4a", 0, 0, 0], ["Ag", "16e", 0.625, 0.625, 0.625], ["In", "4c", 0.25, 0.25, 0.25]]}}, "values": {"formation_energy_eV_per_atom": -0.254, "energy_above_hull_meV_per_atom": 20, "cohesive_energy_eV_per_atom": 3.25, "band_gap_eV": 0.0, "states_at_fermi_level_per_eV_per_atom": 0.06, "unenhanced_sommerfeld_coefficient_mJ_per_K2_per_mol_of_atoms": 0.15, "density_g_per_cm3": 8.79, "volume_Å3_per_atom": 20.01, "magnetic_order": "none", "dimensions_of_bonding": 3, "is_polar": false, "nearest_neighbours_Å": {"Ag–Ag": 2.77, "Ag–In": 3.25, "Y–Ag": 3.25}, "neighbours": {"Y": "12 Ag at 3.25 Å and 4 In at 3.39 Å", "Ag": "6 Ag at 2.77 Å, 3 Y at 3.25 Å and 3 In at 3.25 Å [icosahedron]", "In": "12 Ag at 3.25 Å and 4 Y at 3.39 Å"}, "lowest_mixture_of_other_formulas": [{"formula": "YAg2In", "space_group": "Fm-3m", "share_of_atoms": 0.667, "formation_energy_eV_per_atom": -0.41, "structure_is_from": "the Materials Project"}, {"formula": "Ag", "share_of_atoms": 0.333}], "energy_above_that_mixture_meV_per_atom": 20}, "notes_on_the_results": {"notes": ["The relaxed crystal is itself among the listed phases, one built by analogy with a form of YCu₄In.", "No lower state came from starting with parallel spins.", "It has no gap, as the valence and conduction bands overlap, by at least 0.24 eV."]}, "run_times": {"relaxation_and_ground_state": ["The learned potential PET-MAD, first guess at the structure, which DFT may not use (6 atoms): 12 s on 4 vCPUs (AMD EPYC).", "r²SCAN single point, 5 runs (6 atoms): from 5 s (7×7×7 k-mesh, light settings) to 8 s (9×9×9 k-mesh) on 4 vCPUs (AMD EPYC), summing to 33 s.", "r²SCAN relaxation (6 atoms, 7×7×7 k-mesh, 4 steps): 10 s on 4 vCPUs (AMD EPYC).", "r²SCAN single point with band energies, 3 runs (6 atoms, 7×7×7 k-mesh): from 6 s (bands at 22 k-points) to 12 s (bands at 233 k-points) on 4 vCPUs (AMD EPYC), summing to 30 s.", "Together these used 5.7 vCPU-minutes."]}}